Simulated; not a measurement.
{"formula": "SrTaAsO6", "space_group": "P312", "property": "piezoelectric response", "method": {"name": "r²SCAN, from the Berry phases and stresses of strained cells, the Born charges and the vibrations at Γ, at 0 K", "program": "dft", "known_error": "In our tests of r²SCAN on three crystals like wurtzite, d₃₃ was 2 to 20% from the measured one, and a soft crystal's coefficients, or those whose electrons' and atoms' parts largely cancel, can be much further off."}, "notes": ["The coefficients are the independent ones of one domain, in Voigt's notation, with x along a and y in the plane of a and b. e is for a held strain, and d for a free crystal. Both change sign in the inverted crystal.", "The values leave out spin–orbit coupling.", "The remaining notes are on the crystal's structure and ground state.", "In a wide-gap oxide of Ti, V, Nb, Ta, Mo or W, the gap in r²SCAN is typically 0 to 15% below the measured edge of absorption, by our tests."], "values": {"largest_longitudinal_e_C_per_m2": 0.22, "largest_longitudinal_d_pC_per_N": 2.6, "largest_shear_d_pC_per_N": 7.1, "size_of_hydrostatic_d_pC_per_N": 0.0, "largest_longitudinal_g_mV_m_per_N": 19.4, "largest_thickness_coupling_k2_percent": 0.1, "largest_shear_thickness_coupling_k2_percent": 1.0, "largest_clamped_film_e31f_C_per_m2": 0.41, "largest_harvesting_figure_GPa": 1.3, "e_C_per_m2": {"e14": -0.16, "e22": 0.22}, "d_pC_per_N": {"d14": -6.2, "d22": 2.6}, "elastic_constants_GPa": {"C11": 259, "C12": 128, "C13": 57.1, "C33": 119, "C44": 41.8, "C15": 19.4}}, "structure": {"cell": {"a": 5.128, "c": 5.345}, "sites": [["Sr", "1a", 0, 0, 0], ["Ta", "1d", "1/3", "2/3", 0.5], ["As", "1f", "2/3", "1/3", 0.5], ["O", "6l", 0.3939, 0.0208, 0.3023]], "relaxed_in": "r²SCAN", "starting_structure": "a calculated one from the Alexandria database"}, "ground_state": {"method": "r²SCAN", "program": "dft", "energy_above_hull_meV_per_atom": 71, "magnetic_order": "none"}, "notes_on_the_results": {"notes": ["The longitudinal e is largest in size along the lattice's [1 −1 0], at +0.22 C/m². Of that, −0.10 comes from the electrons with the atoms held, and +0.32 from the atoms' shifts, to which the vibration at 269 cm⁻¹ (62% O and 31% Ta, by kinetic energy) gives +0.68.", "A plate's most nearly longitudinal thickness vibration has a coupling k² of up to 0.1%, with the plate's normal along the lattice's [1 −1 0]. Along it, the static permittivity with the cell held is 14.7, and the stiffness against stretching is 259 GPa. A shear thickness vibration's k² is up to 1.0%, with the normal along (x, y, z) = (0.84, 0.00, 0.54). Its motion is along (x, y, z) = (0.00, 1.00, 0.00), with an e of 0.23 C/m² in size and a stiffness at zero field of 40.9 GPa. The static permittivity along that normal is 13.6.", "In a film that its substrate holds in the plane, the transverse coefficient e₃₁,f, which is the charge on its faces for a stretch in the plane, is up to 0.41 C/m² in size, with the film's normal along the lattice's [1 −1 0]. With that normal, e₃₁,f is −0.41 C/m² for a stretch along (x, y, z) = (0.45, 0.78, 0.43), against +0.04 for one across that. Of the −0.41, +0.06 comes from the electrons with the atoms held, and −0.47 from the atoms' shifts, to which the vibration at 269 cm⁻¹ (62% O and 31% Ta, by kinetic energy) gives −0.70. The harvesting figure e₃₁,f²/ε is up to 1.3 GPa, with the normal along the lattice's [1 −1 0], where the film's relative permittivity is 14.8.", "In size, the largest longitudinal d is 2.6 pC/N, along the lattice's [1 −1 0]. The largest voltage coefficient g of a plate with electrodes on its faces, which is d over the free crystal's permittivity, both along its normal, is 19.4 mV m/N, along the lattice's [1 −1 0]. The largest shear coefficient of any cut is 7.1 pC/N in size, with the field along (x, y, z) = (−0.94, 0.00, 0.34), and the shear in the plane normal to the field. The crystal isn't polar, so an equal pressure on all sides gives no polarisation."]}, "run_times": {"this_property": ["r²SCAN DFPT Γ-point phonons, permittivity and Born charges with their ground state (9 atoms, 81 k-points, further k-points of its own for the field's response): 10 s on 16 vCPUs (AMD EPYC).", "r²SCAN single point with Berry-phase polarisation, 5 runs (9 atoms, 5×5×5 k-mesh): 15 to 25 s each on 4 vCPUs (Intel Xeon), summing to 1.8 min.", "Together these used 10 vCPU-minutes."]}}